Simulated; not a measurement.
{"formula": "ScTi2TaN4", "space_group": "P2/m", "property": "relaxed structure and formation energy", "method": {"name": "r²SCAN", "program": "dft", "known_error": "On compounds other than oxides and halides in our tests, it missed measured formation enthalpies by 0.06 eV per atom and volumes by 1.6% on average. Its competing phases and elements may have used any of our builds. Put on one zero, their energies agreed within 0.13 meV per atom in nine of ten, but about one magnetic run in fifty ended in another state."}, "notes": ["A learned potential took the relaxation's first steps, and DFT finished it. No distortion of lower symmetry was looked for, except any that an order of spins or orbitals brings, so the crystal may be unstable against one.", "The values with spin–orbit coupling rest on a further run, with no atom moved. All the others leave it out.", "The hull is built from a list of measured and predicted phases of these elements, in the same method. Most of those were relaxed by a learned potential and then loosely by DFT, which in a few left the potential's cell as it was.", "In our tests the cohesive energies of 22 transition metals missed by 0.4 eV per atom on average, and a compound carries its elements' errors in proportion.", "The states at the Fermi level are averaged over about 0.1 eV.", "A label such as Ti1 counts that element's sites, in the structure's order.", "The formation energy is relative to hcp Sc (ferromagnetic in r²SCAN, unlike the real metal; the moments lower that metal by about 40 meV per Sc atom), ω-Ti (lower in r²SCAN than its usual form), bcc Ta and N₂ molecules.", "Our list of phases has no other structure of this formula, so none was compared."], "values": {"formation_energy_eV_per_atom": -1.805, "energy_above_hull_meV_per_atom": 99, "cohesive_energy_eV_per_atom": 6.87, "band_gap_eV": 0.0, "states_at_fermi_level_per_eV_per_atom": 0.38, "unenhanced_sommerfeld_coefficient_mJ_per_K2_per_mol_of_atoms": 0.9, "density_g_per_cm3": 7.72, "volume_Å3_per_atom": 10.16, "magnetic_order": "none", "formation_energy_with_spin_orbit_eV_per_atom": -1.803, "band_gap_with_spin_orbit_eV": 0.0, "states_at_fermi_level_with_spin_orbit_per_eV_per_atom": 0.38, "dimensions_of_bonding": 3, "is_polar": false, "nearest_neighbours_Å": {"Ti–N": 2.13, "Ta–N": 2.17, "Sc–N": 2.19}, "neighbours": {"Sc": "6 N (2 at 2.19 and 4 at 2.20 Å), 6 Ti (4 at 3.06 and 2 at 3.07 Å), 2 Sc at 3.06 Å and 4 Ta at 3.07 Å [ScN₆ octahedron]", "Ti1": "6 N at 2.16 Å, 4 Sc at 3.06 Å, 6 Ti (2 at 3.06 and 4 at 3.07 Å) and 2 Ta at 3.07 Å [TiN₆ octahedron]", "Ti2": "6 N (2 at 2.13 and 4 at 2.14 Å), 4 Ta at 3.06 Å, 6 Ti (2 at 3.06 and 4 at 3.07 Å) and 2 Sc at 3.07 Å [TiN₆ octahedron]", "Ta": "6 N (2 at 2.17 and 4 at 2.18 Å), 6 Ti (4 at 3.06 and 2 at 3.07 Å), 2 Ta at 3.06 Å and 4 Sc at 3.07 Å [TaN₆ octahedron]", "N1": "3 Ti (1 at 2.13 and 2 at 2.16 Å), 2 Ta at 2.18 Å and 1 Sc at 2.19 Å", "N2": "3 Ti (2 at 2.14 and 1 at 2.16 Å), 1 Ta at 2.17 Å and 2 Sc at 2.20 Å"}, "lowest_mixture_of_other_formulas": [{"formula": "TiN", "space_group": "Fm-3m", "share_of_atoms": 0.5, "formation_energy_eV_per_atom": -1.943, "structure_is_from": "the Materials Project"}, {"formula": "ScTaN2", "space_group": "P6_3/mmc", "share_of_atoms": 0.5, "formation_energy_eV_per_atom": -1.867, "structure_is_from": "the Materials Project"}], "energy_above_that_mixture_meV_per_atom": 99}, "structure": {"cell": {"a": 5.288, "b": 3.061, "c": 5.318, "beta": 109.3}, "sites": [["Sc", "1a", 0, 0, 0], ["Ti", "1e", 0.5, 0.5, 0], ["Ti", "1g", 0.5, 0, 0.5], ["Ta", "1f", 0, 0.5, 0.5], ["N", "2m", 0.2561, 0, 0.7495], ["N", "2n", 0.2577, 0.5, 0.257]], "relaxed_in": "r²SCAN", "before_relaxation": {"source": "a calculated one from the Alexandria database", "space_group": "P2/m", "cell": {"a": 5.309, "b": 3.08, "c": 5.342, "beta": 109.21}, "sites": [["Sc", "1a", 0, 0, 0], ["Ti", "1e", 0.5, 0.5, 0], ["Ti", "1g", 0.5, 0, 0.5], ["Ta", "1f", 0, 0.5, 0.5], ["N", "2m", 0.2557, 0, 0.7494], ["N", "2n", 0.2581, 0.5, 0.2568]]}}, "notes_on_the_results": {"notes": ["Through its 6 N, Sc shares edges with 2 Sc, 6 Ti and 4 Ta, and corners with 6 Ti. Through its 6 N, Ti1 shares edges with 4 Sc, 6 Ti and 2 Ta, and corners with 6 Ta. Through its 6 N, Ti2 shares edges with 2 Sc, 6 Ti and 4 Ta, and corners with 6 Sc. Through its 6 N, Ta shares edges with 4 Sc, 6 Ti and 2 Ta, and corners with 6 Ti.", "No lower state came from starting with parallel or opposed spins."]}, "run_times": {"relaxation_and_ground_state": ["The learned potential PET-MAD, first guess at the structure, which DFT may not use (8 atoms): 11 s on 4 vCPUs (AMD EPYC).", "r²SCAN single point, 8 runs (8 atoms): from 8 s (420 k-points, light settings) to 15 s (384 k-points, spin-polarised, light settings) on 4 vCPUs, summing to 92 s.", "r²SCAN single point, 5 runs: from 9 s (8 atoms, 1,024 k-points) to 14 s (16 atoms, 192 k-points, spin-polarised, light settings) on 16 vCPUs (AMD EPYC), summing to 56 s.", "r²SCAN relaxation, 2 runs (8 atoms): 13 s (432 k-points, 7 steps) and 15 s (1,024 k-points, 4 steps) on 16 vCPUs (AMD EPYC).", "r²SCAN single point with band energies (8 atoms, 560 k-points, bands at 710 k-points): 8 s on 16 vCPUs (AMD EPYC).", "r²SCAN single point with density of states (8 atoms, 250 k-points, 2,000-point k-mesh for the density of states): 6 s on 16 vCPUs (AMD EPYC).", "r²SCAN+SOC single point with density of states (8 atoms, 250 k-points, 2,000-point k-mesh for the density of states): 21 s on 16 vCPUs (AMD EPYC).", "Together these used 39 vCPU-minutes."]}}